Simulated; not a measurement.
{"subject": "Diffusion of one Ru adatom on W(110) with In in a quarter of its top layer", "series": ["Adatoms on W(110) with In in a quarter of its top layer, in which the adatom changes", "Ru adatoms on W(110), with a solute in a quarter of its top layer, in which the solute changes"], "substrate": "The cell has In₄W₆₀ and one adatom, in 10.95 × 10.95 Å at 109°, and is 22.2 Å high. It was cut from the bcc crystal (a = 3.162 Å in r²SCAN+rVV10), with close-packed rows along x, and its lowest 32 atoms are held. The added element's arrangement is a chosen model, p(2×2), and wasn't compared with others, such as mixed, clustered or misfitted ones. The clean slab was relaxed in each semilocal method, also from one random shake, which found nothing lower by over 0.02 eV. No other reconstruction was tried, whatever the real face does.", "method": {"r²SCAN+rVV10": "Plane-wave PAW in the DFT code, with a cutoff of 450 eV (the middle of a smooth one), 3 × 3 k-points centred on Γ, Gaussian smearing of 0.15 eV extrapolated to zero, and a dipole correction. Spin is collinear, with a free moment. Each site and saddle is converged to 0.03 eV/Å on DFT's own forces, and each saddle's DFT curvature along its path is negative or nearly zero, unless a doubt says otherwise. Forces had an SCF tolerance of 1e-6 eV an atom, which is looser than the default. Each energy had the default, and the program's search for lower electronic states.", "PBEsol": "Converged in the same way at its own lattice constant (-0.2%), with a cutoff of 420 eV. Its points began at r²SCAN+rVV10's, and it had no search of its own for other sites or paths.", "RPBE": "Converged in the same way at its own lattice constant (+1.1%), with a cutoff of 420 eV. Its points began at r²SCAN+rVV10's, and it had no search of its own for other sites or paths.", "search": "The learned potential PET-MAD-S v1.6.0 and then PET-OMAD-S v1.0.0, corrected to this case's 25 r²SCAN+rVV10 points, proposed the structures. From 14 unlike places it found 3 sites and traced 5 paths between sites, and 2 exchanges with one surface atom, of which DFT followed the lowest if it came within about 0.6 eV of the hops. Every energy here is DFT's, but which sites a saddle joins, and the stability of each point in other directions, rest on that corrected potential.", "left_out": "The energies have no zero-point or thermal part, and no spin–orbit coupling. The cell is neutral, and the surface has no defects but those named."}, "known_errors": ["No measurement on a strained, capped, alloyed or partly covered metal was compared. Against 87 measured barriers on flat faces, mostly of metals, r²SCAN+rVV10's median error is 26% (0.08 eV), more often too high than too low, which misses our mark of 20%. Between cases that share an adatom or a substrate and differ by over 0.1 eV, it has the right order in 169 of 186 pairs, with a mean error of 47% of the mean difference. The measurements have errors too, and those of different laboratories sometimes differ severalfold. On the 67 that all three have, the median errors are 25% in r²SCAN+rVV10, 26% in PBEsol and 19% in RPBE.", "Against 26 measured adsorption energies of metal atoms, nearly all on metals, r²SCAN+rVV10's median error is 26% (0.53 eV; always guessing the measured median gives 15%), and it binds too strongly in 21. That misses our mark of 10%.", "A harder search from other starts, begun on another potential, was made for 24 random cases of this sort. It changed none of 31 barriers by over 0.03 eV, and 2 more had a value in only one of the searches. Rearranged structures are only met by chance, and it met one over 0.1 eV below the usual search's lowest in 1 of those cases. In one its lowest site was 1.6 eV (20%) higher.", "In 15 random cases on flat metals, two more layers with a finer k-mesh and more vacuum changed barriers by a mean of 0.01 eV (2% of their mean size) and at most 0.03 eV, and adsorption energies by a mean of 0.04 eV (1% or less of their mean size) and at most 0.14 eV. In 1 case the larger cell gave no barrier. In one more the two cells' lowest sites were unlike structures, 2.8 eV apart.", "In 11 random cases on flat metals, a wider cell changed barriers by a mean of 0.01 eV (3% of their mean size) and at most 0.07 eV, and adsorption energies by a mean of 0.04 eV (1% of their mean size) and at most 0.11 eV. In one more the two cells' lowest sites were unlike structures, 1.1 eV apart."], "meanings": "An adsorption energy is from the clean slab and the free atom, and is negative where the atom binds. A barrier for hopping is the highest saddle on the lowest route that was found from the adatom's lowest site to a copy of it, less that site's energy. A structure counts as rearranged, and not as a site, if an atom of the slab has left its place, or if the adatom lies over 2 Å below where it would touch the slab from above (by covalent radii). In an exchange the adatom takes a surface atom's place, and that atom becomes the adatom. Its barrier also counts from the lowest site.", "energies_eV": {"barrier for hopping, in the easiest direction": {"r²SCAN+rVV10": 1.839, "PBEsol": 1.842, "RPBE": 1.7}, "barrier for exchange with a surface atom": {"r²SCAN+rVV10": 2.08, "PBEsol": 2.093, "RPBE": 1.87}, "adsorption energy": {"r²SCAN+rVV10": -6.066, "PBEsol": -7.068, "RPBE": -5.654}}, "agreement_between_methods": ["The barrier for hopping spans 0.142 eV among these 3 methods, or 8% of their mean size.", "The adsorption energy spans 1.414 eV among these 3 methods, or 23% of their mean size.", "Of the easiest hop and exchange, the easiest hop is lower in r²SCAN+rVV10, PBEsol and RPBE.", "They agree on the sign of each energy that more than one of them gives."], "rates_per_second": {"about": "At 25, 100, 250 and 400 °C, for crossing one copy of that saddle from the site that its barrier counts from, by transition-state theory with no tunnelling or recrossing. Every method takes r²SCAN+rVV10's prefactors, which treat the adatom alone, on a held slab, as a quantum harmonic oscillator. The prefactors haven't been checked against measurements, and an error of 0.1 eV in a barrier changes a rate 49-fold at 25 °C and 5.6-fold at 400 °C.", "hopping, in the easiest direction": {"prefactor": "2.6e12, 2.6e12, 2.6e12, 2.6e12 (from vibrations of 2.9, 3.3 and 7.0 THz at the site, and 4.3 and 5.9 THz across the saddle)", "r²SCAN+rVV10": "2.2e-19, 3.8e-13, 5.0e-6, 4.4e-2", "PBEsol": "1.9e-19, 3.5e-13, 4.7e-6, 4.2e-2", "RPBE": "4.8e-17, 2.9e-11, 1.1e-4, 4.9e-1", "fastest_over_slowest": "2.5e2, 83, 23, 12"}, "exchange with a surface atom": {"prefactor": "2.6e12, 2.6e12, 2.6e12, 2.6e12 (assumed to be that for hopping in the easiest direction, so these rates may be tenfold off or more)", "r²SCAN+rVV10": "1.8e-23, 2.1e-16, 2.4e-8, 6.9e-4", "PBEsol": "1.1e-23, 1.4e-16, 1.8e-8, 5.5e-4", "RPBE": "6.4e-20, 1.4e-13, 2.5e-6, 2.6e-2", "fastest_over_slowest": "5.9e3, 1.0e3, 1.4e2, 47"}}, "routes_in_r²SCAN+rVV10": {"barrier for hopping, in the easiest direction": "Routes of this height span the whole plane. On the corrected potential one of them has 4 moves, of 2.9, 0.5, 0.5 and 1.8 Å, and advances by (-1.8, 5.2) Å.", "barrier for exchange with a surface atom": "On the corrected potential the In atom that is pushed out ends 4.4 Å from where the adatom was."}, "sites_and_saddles_in_r²SCAN+rVV10": {"lowest site": {"place": "0.3 Å from a threefold site", "nearest_neighbours_A": "2 W at 2.44, 1 W at 2.57", "height_over_the_clean_slab's_outermost_atom_A": 1.1, "most_displaced_atom_of_the_slab": "In, by 0.17 Å", "adatom's_Bader_charge_e": -0.67, "adatom's_Hirshfeld_moment_muB": 0.0, "change_in_the_work_function_eV": -0.36, "atoms_around_the_adatom_A": "Ru 0.00 0.00 0.00; W -0.59 -1.56 -1.78; W 1.28 1.08 -1.78; W -1.53 1.08 -1.76; In 2.20 -1.56 -0.94; In -3.35 -1.58 -1.12; In 0.38 3.69 -1.11; W 0.37 -0.26 -3.93"}, "saddle of the hop": {"energy_over_the_lowest_site_eV": 1.839, "place": "0.6 Å from a short bridge", "nearest_neighbours_A": "1 W at 2.21", "height_over_the_clean_slab's_outermost_atom_A": 1.33, "most_displaced_atom_of_the_slab": "In, by 0.33 Å", "adatom's_Bader_charge_e": -0.38, "adatom's_Hirshfeld_moment_muB": 0.84, "cell's_moment_muB": 0.87, "change_in_the_work_function_eV": -0.28, "adatom's_rough_share_of_the_motion_along_the_path": 0.92, "atoms_around_the_adatom_A": "Ru 0.00 0.00 0.00; W -0.81 0.02 -2.05; In 2.26 0.15 -1.22; W 0.13 -2.52 -1.99; W 1.06 2.64 -2.03; In -3.47 0.06 -1.23; W -1.69 2.63 -2.01; W -2.61 -2.52 -2.08"}, "saddle of the exchange": {"energy_over_the_lowest_site_eV": 2.08, "nearest_neighbours_A": "2 W at 2.37", "height_over_the_clean_slab's_outermost_atom_A": 0.91, "most_displaced_atom_of_the_slab": "In, by 2.02 Å, with its neighbours 1 Ru at 2.72, 2 W at 2.77 Å", "adatom's_Bader_charge_e": -0.43, "adatom's_Hirshfeld_moment_muB": 0.78, "cell's_moment_muB": 0.83, "change_in_the_work_function_eV": -0.15, "adatom's_rough_share_of_the_motion_along_the_path": 0.54, "atoms_around_the_adatom_A": "Ru 0.00 0.00 0.00; W -0.14 -1.77 -1.56; W 1.63 0.72 -1.56; In -2.19 1.55 0.45; W 2.64 -1.87 -1.59; W 0.89 3.30 -1.60; W -2.82 -1.94 -1.60; W 0.81 -0.58 -3.78; W -1.77 3.31 -1.65; W -3.71 0.56 -1.65"}, "end of the exchange": {"nearest_neighbours_A": "2 W at 2.63, 2 W at 2.64, 2 W at 2.82, 1 In at 2.85, 1 W at 3.03, 1 W at 3.07", "height_over_the_clean_slab's_outermost_atom_A": -0.75, "most_displaced_atom_of_the_slab": "In, by 2.28 Å, with its neighbours 2 W at 2.80, 1 Ru at 2.85 Å", "place": "in the place of the atom that it pushed out", "adatom's_Bader_charge_e": -0.75, "adatom's_Hirshfeld_moment_muB": 0.0, "change_in_the_work_function_eV": -0.14, "atoms_around_the_adatom_A": "Ru 0.00 0.00 0.00; W 0.89 1.33 -2.09; W -0.95 -1.28 -2.09; W 0.86 -2.50 0.05; W 2.64 0.03 0.05; W -0.88 2.68 0.04; W -2.82 -0.06 0.04; In -1.46 1.03 2.22; W 1.78 -1.26 -2.10; W -1.83 1.30 -2.10; W -1.86 -2.58 0.06; W 1.81 2.62 0.06"}}, "clean_surface": {"work_function_eV": {"r²SCAN+rVV10": 4.71, "PBEsol": 4.68, "RPBE": 4.39}}, "free_atom": {"moment_muB": {"r²SCAN+rVV10": 4.0, "PBEsol": 4.0, "RPBE": 4.0}}, "run_times": ["r²SCAN+rVV10 relaxation of a bulk metal in the DFT code (1 atoms): 9 s on 8 vCPUs (AMD EPYC).", "r²SCAN+rVV10 relaxation of a clean slab (64 atoms): 422 s on 16 vCPUs (AMD EPYC).", "search for sites and paths on the learned potential PET-MAD-S v1.6.0 (65 atoms): 272 s on 8 vCPUs (AMD EPYC).", "r²SCAN+rVV10 single points that steer the search in the DFT code, 7 runs (65 atoms): 106 to 510 s each on 16 vCPUs (AMD EPYC, Intel Xeon).", "search for sites and paths on the learned potential PET-OMAD-S v1.0.0, corrected to the DFT points so far, 3 runs (65 atoms): 155 to 234 s each on 8 vCPUs (AMD EPYC, Intel Xeon).", "r²SCAN+rVV10 points that settle a minimum, and its search for lower states, in the DFT code, 2 runs (65 atoms): 502 to 548 s each on 16 vCPUs (AMD EPYC).", "r²SCAN+rVV10 points that settle a saddle, and its search for lower states, in the DFT code, 2 runs (65 atoms): 609 to 773 s each on 16 vCPUs (AMD EPYC, Intel Xeon).", "r²SCAN+rVV10 single point of a clean slab, with the search for lower states, in the DFT code (64 atoms): 798 s on 16 vCPUs (Intel Xeon).", "r²SCAN+rVV10 states of a free atom in the DFT code (1 atoms): 40 s on 8 vCPUs (AMD EPYC).", "r²SCAN+rVV10 single points for the adatom's vibrations in the DFT code, 2 runs (65 atoms): 181 to 940 s each on 16 vCPUs (AMD EPYC, Intel Xeon).", "PBEsol relaxation of a bulk metal in the DFT code (1 atoms): 8 s on 8 vCPUs (AMD EPYC).", "PBEsol relaxation of a clean slab, 2 runs (64 atoms): 24 to 230 s each on 16 vCPUs (AMD EPYC).", "PBEsol single point of a clean slab, with the search for lower states, in the DFT code (64 atoms): 230 s on 16 vCPUs (AMD EPYC).", "PBEsol states of a free atom in the DFT code (1 atoms): 14 s on 8 vCPUs (AMD EPYC).", "PBEsol points that settle a minimum, and its search for lower states, in the DFT code (65 atoms): 410 s on 16 vCPUs (AMD EPYC).", "PBEsol points that settle a saddle, and its search for lower states, in the DFT code, 2 runs (65 atoms): 364 to 573 s each on 16 vCPUs (AMD EPYC).", "RPBE relaxation of a bulk metal in the DFT code (1 atoms): 7 s on 8 vCPUs (AMD EPYC).", "RPBE relaxation of a clean slab, 2 runs (64 atoms): 30 to 377 s each on 16 vCPUs (AMD EPYC, Intel Xeon).", "RPBE single point of a clean slab, with the search for lower states, in the DFT code (64 atoms): 758 s on 16 vCPUs (Intel Xeon).", "RPBE states of a free atom in the DFT code (1 atoms): 16 s on 8 vCPUs (AMD EPYC).", "RPBE points that settle a minimum, and its search for lower states, in the DFT code (65 atoms): 645 s on 16 vCPUs (Intel Xeon).", "RPBE points that settle a saddle, and its search for lower states, in the DFT code, 2 runs (65 atoms): 418 to 602 s each on 16 vCPUs (AMD EPYC)."]}